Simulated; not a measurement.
{"formula": "Sr2BiIrO6", "space_group": "P2_1/c", "property": "phonon spectrum", "method": {"name": "harmonic phonons by finite displacements in r²SCAN", "program": "Our DFT code for the forces and phonopy 4.13 for the interpolation, with our own scripts for the force constants and sums", "known_error": "In our tests of r²SCAN, 11 of 136 crystals with a measured structure had an imaginary mode, and in 7 crystals whose lowest mode was at 20i to 73i cm⁻¹, VASP's lay within 9 cm⁻¹ of it."}, "notes": ["The force constants are from frozen waves at 8 distinct wavevectors, on a superlattice that is at least 11 Å across.", "The electrons are smeared by 0.15 eV, which weakens any anomaly that comes from the Fermi surface.", "The zone's boundary is listed only where a wave doubles the cell.", "The k-points can move a metal's low modes far: in our tests a denser mesh raised one by half in one metal, and made a large imaginary one real in another.", "The spectrum is that of this magnetic state, and weak moments that the real metal lacks could hide an instability.", "The dispersion's lines are in the reciprocal axes of the conventional cell, and run from Γ up to the wave that doubles the primitive cell. A point with * is interpolated, which is least sure for the lowest branches, and can make a real mode imaginary.", "A negative frequency is an imaginary one.", "Wavevectors q are in the reciprocal axes of the conventional cell.", "The vibrations are calculated without spin–orbit coupling, which can shift them with such heavy atoms.", "The remaining notes are on the crystal's structure and ground state.", "Without a U, r²SCAN can turn an insulating oxide or halide with moments into a metal.", "The magnetic orders were compared without spin–orbit coupling, which is strong on Ir, and can change which is lowest.", "r²SCAN can give a metal moments that are too large, or that the real one lacks, and can choose the wrong order."], "caution": "Some of these results are doubtful; see the notes after them.", "structure": {"cell": {"a": 5.813, "b": 5.984, "c": 10.007, "beta": 124.82}, "sites": [["Sr", "4e", 0.2664, 0.049, 0.7507], ["Bi", "2a", 0, 0, 0], ["Ir", "2d", 0.5, 0, 0.5], ["O", "4e", 0.1802, 0.0317, 0.2744], ["O", "4e", 0.2718, 0.6913, 0.0459], ["O", "4e", 0.3683, 0.2262, 0.0547]], "relaxed_in": "r²SCAN", "starting_structure": "a calculated one from the Alexandria database"}, "values": {"has_imaginary_modes": true, "most_imaginary_frequency_cm-1": -90, "most_imaginary_at": "q = (0, 1/2, 1/2)", "highest_frequency_cm-1": 645, "optical_frequencies_at_gamma_cm-1": [60, 66, 70, 87, 88, 97, 104, 107, 110, 116, 116, 120, 124, 130, 132, 132, 144, 148, 154, 159, 175, 176, 180, 184, 188, 217, 235, 252, 253, 260, 268, 301, 302, 303, 309, 314, 322, 340, 344, 353, 361, 363, 367, 367, 380, 411, 413, 421, 438, 447, 460, 462, 504, 534, 567, 579, 645], "frequencies_at_zone_boundary_cm-1": {"q = (0, 1/2, 1/2)": [-90, -90, 55, 55, 72, 72, 77, 77, 85, 85, 93, 93, 119, 119, 133, 133, 135, 135, 145, 145, 155, 155, 156, 156, 163, 163, 181, 181, 212, 212, 237, 237, 252, 252, 275, 275, 308, 308, 315, 315, 337, 337, 344, 344, 363, 363, 363, 363, 388, 388, 439, 439, 520, 520, 522, 522, 538, 538, 627, 627], "q = (1/2, 0, 0)": [-29, 36, 46, 56, 60, 80, 80, 83, 87, 90, 103, 105, 108, 114, 124, 124, 139, 142, 145, 147, 151, 152, 157, 163, 166, 168, 171, 179, 220, 225, 230, 248, 267, 268, 272, 292, 295, 295, 305, 309, 329, 331, 331, 340, 358, 359, 359, 372, 400, 404, 446, 453, 504, 515, 523, 523, 539, 543, 622, 630], "q = (1/2, 1/2, 0)": [31, 31, 60, 60, 66, 66, 75, 75, 82, 82, 91, 91, 94, 94, 111, 111, 125, 125, 138, 138, 146, 146, 162, 162, 167, 167, 180, 180, 229, 229, 246, 246, 270, 270, 289, 289, 302, 302, 307, 307, 323, 323, 346, 346, 360, 360, 388, 388, 401, 401, 416, 416, 431, 431, 508, 508, 554, 554, 613, 613], "q = (0, 0, 1/2)": [42, 42, 49, 49, 57, 57, 82, 82, 99, 99, 102, 102, 115, 115, 124, 124, 129, 129, 140, 140, 146, 146, 170, 170, 177, 177, 182, 182, 219, 219, 233, 233, 264, 264, 293, 293, 305, 305, 328, 328, 343, 343, 353, 353, 367, 367, 370, 370, 380, 380, 417, 417, 430, 430, 526, 526, 556, 556, 627, 627], "q = (0, 1/2, 0)": [52, 52, 63, 63, 69, 69, 79, 79, 97, 97, 103, 103, 114, 114, 121, 121, 128, 128, 146, 146, 154, 154, 164, 164, 167, 167, 187, 187, 225, 225, 235, 235, 281, 281, 287, 287, 297, 297, 327, 327, 331, 331, 351, 351, 368, 368, 378, 378, 383, 383, 439, 439, 453, 453, 523, 523, 543, 543, 620, 620], "q = (1/2, 1/2, 1/2)": [54, 54, 58, 58, 77, 77, 83, 83, 88, 88, 99, 99, 101, 101, 110, 110, 125, 125, 127, 127, 154, 154, 163, 163, 170, 170, 179, 179, 238, 238, 245, 245, 274, 274, 296, 296, 307, 307, 313, 313, 338, 338, 351, 351, 376, 376, 386, 386, 411, 411, 428, 428, 461, 461, 462, 462, 525, 525, 609, 609], "q = (1/2, 0, 1/2)": [56, 56, 58, 58, 68, 68, 79, 79, 98, 98, 103, 103, 119, 119, 122, 122, 134, 134, 142, 142, 154, 154, 162, 162, 169, 169, 178, 178, 219, 219, 251, 251, 260, 260, 298, 298, 303, 303, 318, 318, 327, 327, 350, 350, 365, 365, 375, 375, 405, 405, 442, 442, 462, 462, 523, 523, 541, 541, 620, 620]}, "dispersion_cm-1": {"(ζ, 0, 0)": {"ζ = 0": [0, 0, 0, 60, 66, 70, 87, 88, 97, 104, 107, 110, 116, 116, 120, 125, 130, 132, 132, 144, 148, 154, 159, 175, 176, 180, 184, 188, 217, 235, 252, 253, 260, 268, 301, 302, 303, 309, 314, 322, 340, 344, 353, 361, 363, 367, 367, 380, 411, 413, 421, 438, 447, 460, 462, 504, 534, 567, 579, 645], "ζ = 1/4*": [29, 44, 48, 62, 72, 73, 74, 88, 95, 98, 100, 102, 109, 113, 118, 119, 132, 138, 142, 149, 153, 154, 167, 168, 170, 170, 177, 181, 227, 233, 233, 256, 261, 266, 290, 295, 301, 308, 315, 323, 324, 329, 351, 352, 357, 359, 368, 385, 386, 412, 437, 438, 450, 461, 517, 525, 538, 562, 604, 639], "ζ = 1/2": [-29, 36, 46, 56, 60, 80, 80, 83, 87, 90, 103, 105, 108, 114, 124, 124, 139, 142, 145, 147, 151, 152, 157, 163, 166, 168, 171, 179, 220, 225, 230, 248, 267, 268, 272, 292, 295, 295, 305, 309, 329, 331, 331, 340, 358, 359, 359, 372, 400, 404, 446, 453, 504, 515, 523, 523, 539, 543, 622, 630]}, "(0, ζ, 0)": {"ζ = 0": [0, 0, 0, 60, 66, 70, 87, 88, 97, 104, 107, 110, 116, 116, 120, 125, 130, 132, 132, 144, 148, 154, 159, 175, 176, 180, 184, 188, 217, 235, 252, 253, 260, 268, 301, 302, 303, 309, 314, 322, 340, 344, 353, 361, 363, 367, 367, 380, 411, 413, 421, 438, 447, 460, 462, 504, 534, 567, 579, 645], "ζ = 1/4*": [32, 36, 61, 63, 64, 72, 74, 87, 91, 104, 105, 111, 113, 116, 117, 129, 130, 131, 134, 137, 151, 158, 161, 166, 167, 175, 189, 190, 222, 232, 238, 247, 272, 275, 291, 294, 306, 307, 324, 324, 335, 337, 348, 356, 364, 365, 371, 386, 386, 399, 428, 439, 448, 458, 497, 513, 532, 565, 595, 638], "ζ = 1/2": [52, 52, 63, 63, 69, 69, 79, 79, 97, 97, 103, 103, 114, 114, 121, 121, 128, 128, 146, 146, 154, 154, 164, 164, 167, 167, 187, 187, 225, 225, 235, 235, 281, 281, 287, 287, 297, 297, 327, 327, 331, 331, 351, 351, 368, 368, 378, 378, 383, 383, 439, 439, 453, 453, 523, 523, 543, 543, 620, 620]}, "(0, 0, ζ)": {"ζ = 0": [0, 0, 0, 60, 66, 70, 87, 88, 97, 104, 107, 110, 116, 116, 120, 125, 130, 132, 132, 144, 148, 154, 159, 175, 176, 180, 184, 188, 217, 235, 252, 253, 260, 268, 301, 302, 303, 309, 314, 322, 340, 344, 353, 361, 363, 367, 367, 380, 411, 413, 421, 438, 447, 460, 462, 504, 534, 567, 579, 645], "ζ = 1/4*": [22, 26, 48, 56, 60, 66, 84, 85, 95, 101, 101, 107, 116, 118, 120, 125, 129, 130, 135, 144, 145, 151, 165, 172, 176, 180, 181, 187, 224, 233, 237, 238, 261, 271, 289, 300, 305, 311, 320, 326, 343, 343, 354, 359, 359, 368, 369, 376, 393, 404, 416, 418, 423, 445, 508, 520, 539, 567, 597, 642], "ζ = 1/2": [42, 42, 49, 49, 57, 57, 82, 82, 99, 99, 102, 102, 115, 115, 124, 124, 129, 129, 140, 140, 146, 146, 170, 170, 177, 177, 182, 182, 219, 219, 233, 233, 264, 264, 293, 293, 305, 305, 328, 328, 343, 343, 353, 353, 367, 367, 370, 370, 380, 380, 417, 417, 430, 430, 526, 526, 556, 556, 627, 627]}}, "density_of_states": {"bin_width_cm-1": 40, "percent_of_modes": [1, 10, 13, 13, 9, 4, 6, 9, 9, 8, 4, 3, 3, 4, 1, 3, 0], "percent_imaginary": 0.6}, "mean_frequency_cm-1": null, "zero_point_energy_meV_per_atom": null, "vibrational_entropy_J_per_K_mol_atoms": null, "isochoric_heat_capacity_J_per_K_mol_atoms": null}, "ground_state": {"method": "r²SCAN", "program": "our DFT code", "energy_above_hull_meV_per_atom": 42, "magnetic_order": "antiferromagnetic"}, "notes_on_the_results": {"notes": ["The imaginary modes weren't calculated again with more k-points, although too few can make one where the bands are steep.", "There are imaginary modes at 2 of the 8 wavevectors that were calculated. The lowest calculated mode is 90i cm⁻¹ at q = (0, 1/2, 1/2). It has 46% of its kinetic energy on O and 44% on Bi. O moves furthest. So in r²SCAN the crystal would distort at 0 K, but that functional can invent such a mode in a magnetic metal. In our test it gave a stable ferromagnet (hcp Co) a mode of about 250i cm⁻¹ in two codes, where PBEsol has a real one at 266 cm⁻¹.", "The sums over the modes don't count as values, since they need every mode to be real. With every imaginary mode, which is 0.6% of all, taken as a real one of the same size, the sums over the zone give a mean frequency of 255 cm⁻¹, a zero-point energy of 47.3 meV per atom, and at 298 K an entropy of 27.4 and a heat capacity of 21.4 J/(K·mol of atoms). The lowest gap in the spectrum runs from 191 to 212 cm⁻¹.", "It's calculated as a metal, without LO–TO splitting, so if the real crystal has a gap, the top of each band of modes may be too low.", "The forces are those of its calculated antiferromagnetic order at 0 K."]}, "run_times": {"this_property": ["Our DFT code, r²SCAN single point, 145 runs (spin-polarised): from 28 s (20 atoms, 192 k-points) to 7.3 min (40 atoms, 96 k-points) on 16 vCPUs, summing to 8.4 h.", "phonopy, phonon spectrum and thermal properties from given force constants (20 atoms): 3 s on 4 vCPUs (Intel Xeon).", "phonopy, phonon density of states from given force constants (20 atoms): 3 s on 4 vCPUs (Intel Xeon).", "phonopy, phonon dispersion from given force constants (20 atoms): 2 s on 4 vCPUs (Intel Xeon).", "Together these used 134 vCPU-hours."]}}